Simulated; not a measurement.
{"material": "amorphous Al₀.₆Ca₀.₄O₁.₃ on Ge", "family": "amorphous insulators on silicon, germanium and other cubic channels", "design": {"channel": "Ge", "host": "Al", "guest": "Ca", "share": 0.4, "nitrogen": 0}, "what": "one periodic stack of amorphous Al₀.₆Ca₀.₄O₁.₃ and Ge(001), with two interfaces", "formula": "Al38Ca25Ge88O98", "method": "A stack is periodic, with two abrupt interfaces on Ge(001), and has no native oxide, interlayer, hydrogen or fixed charge. The insulator has just enough extra anions to take the electrons of the faces' cut bonds. The insulator was melted and quenched between the faces by the learned potential PET-MAD, with every mass set to 25 u, under restraints that keep the channel whole, its back bonds free of anions, the anions apart and the film unpolarised. Then r²SCAN relaxed it for up to about eight steps at one k-point, with the channel's inner planes held, and lined up the two sides by the potentials at their atoms. The insulator's edges are medians over 6 cells of the glass alone, which PET-MAD quenched and r²SCAN relaxed. They are from PBE0 with 1/ε∞ of exact exchange, in one snapshot of PET-MAD's zero-point and 300 K vibrations. The channel's edges are HSE06's at r²SCAN's lattice, with the valence edge raised as spin–orbit coupling raises r²SCAN's. The code is our DFT code, but for the channel's lattice and spin–orbit shift and the glass's ε∞, which are VASP's.", "check_against_measurements": {"summary": "This method failed its check, against internal photoemission from one group on 12 channels and photoemission from seven groups on silicon. Between channels, a change in the insulator's conduction edge over the channel's valence edge was 0.68 eV off (root mean square), where 0.5 was allowed and predicting no change gives 0.70. A change of insulator was 0.69 eV off for electrons, against 0.64, and 0.87 for holes, against 0.92. Without silica, both were about twice as far off as predicting no change. Against internal photoemission, the conduction edges of insulators other than silica lay 0.5 eV too low on silicon, on average, and 0.5 eV too high on germanium. Barriers for holes were 0.7 eV too high on average, and Al₂O₃'s and HfO₂'s on silicon 0.9 to 2.3 eV too high. Nine of the alloy channels weren't compared, SiGe among them. The channel's gap, which the barrier for electrons subtracts, is unchecked, as are the density, the permittivity and the bonds.", "properties": {}}, "caveats": ["The potential feels no long-range field, and it sets where the ions near the interface end up, and so the interface's dipole. Melting eight pairs again in r²SCAN moved their mean barriers by up to 0.7 eV, and the standard errors leave that out.", "A stack has a gap if r²SCAN gives it over 0.3 eV at its one k-point. The others are averaged in, and the mean is unsound if they are the majority.", "By our own rule, a cell is partly crystallised if its cations' strongest Bragg peak is over half a perfect crystal's. Glassy ones have 0.15 to 0.4 of it, and some lie between.", "The hybrid's gaps of these glasses can miss those of real films by about 2 eV either way. Silica's is 9.9 eV against a measured 8.9 (Afanas'ev and Stesmans, 2000)."], "against_photoemission": "This very pair wasn't compared. In the check's Al₂O₃ on Ge, the insulator's conduction edge over the channel's valence edge is 0.58 eV above one group's measured value, and the barrier for holes is 0.48 eV above what follows from that group's gap of the insulator. This design may miss by another amount.", "this_stack": {"electron_barrier_ev": 2.878, "hole_barrier_ev": 3.021, "r2scan_gap_at_one_k_point_ev": 0.913}, "mean_of_all_stacks": {"electron_barrier_ev": 3.037, "hole_barrier_ev": 2.862, "percent_with_a_gap": 80.0}, "partly_crystallised": false, "strongest_bragg_peak_of_the_cations": 0.132, "mean_atom_of_the_channel_faces": {"bonds_to_insulator_anions": 2.062, "bonds_to_insulator_cations": 0.125, "bonds_along_the_face": 0.0, "share_with_under_four_bonds": 0.0}, "largest_force_left_ev_angstrom": 0.063, "quench_ps": 13.8, "structure_from_learned_potential": {"lattice_angstrom": [[11.361, 0.0, 0.0], [0.0, 11.361, 0.0], [0.0, 0.0, 33.341]], "sites_fractional": [["Ge", 0.0033, 0.9939, 0.4152], ["Ge", 0.2878, 0.257, 0.4287], ["Ge", 0.0222, 0.5173, 0.4264], ["Ge", 0.2346, 0.7203, 0.4294], ["Ge", 0.5245, 0.0272, 0.4209], ["Ge", 0.7336, 0.2455, 0.4335], ["Ge", 0.4775, 0.4909, 0.4261], ["Ge", 0.7912, 0.7924, 0.4312], ["Ge", 0.1345, 0.3701, 0.3876], ["Ge", 0.3831, 0.1302, 0.3791], ["Ge", 0.137, 0.8627, 0.3816], ["Ge", 0.3689, 0.6216, 0.3823], ["Ge", 0.6303, 0.3864, 0.3871], ["Ge", 0.8706, 0.1358, 0.385], ["Ge", 0.6403, 0.8803, 0.3847], ["Ge", 0.882, 0.6355, 0.3869], ["Ge", 0.003, 0.2544, 0.3431], ["Ge", 0.2535, 0.0004, 0.3408], ["Ge", 0.0023, 0.7507, 0.3402], ["Ge", 0.2474, 0.4964, 0.3407], ["Ge", 0.5095, 0.259, 0.3407], ["Ge", 0.7542, 0.0058, 0.3404], ["Ge", 0.5032, 0.7521, 0.3434], ["Ge", 0.7551, 0.5072, 0.3436], ["Ge", 0.125, 0.125, 0.2982], ["Ge", 0.375, 0.375, 0.2982], ["Ge", 0.125, 0.625, 0.2982], ["Ge", 0.375, 0.875, 0.2982], ["Ge", 0.625, 0.125, 0.2982], ["Ge", 0.875, 0.375, 0.2982], ["Ge", 0.625, 0.625, 0.2982], ["Ge", 0.875, 0.875, 0.2982], ["Ge", 0.0, 0.0, 0.2556], ["Ge", 0.25, 0.25, 0.2556], ["Ge", 0.0, 0.5, 0.2556], ["Ge", 0.25, 0.75, 0.2556], ["Ge", 0.5, 0.0, 0.2556], ["Ge", 0.75, 0.25, 0.2556], ["Ge", 0.5, 0.5, 0.2556], ["Ge", 0.75, 0.75, 0.2556], ["Ge", 0.125, 0.375, 0.213], ["Ge", 0.375, 0.125, 0.213], ["Ge", 0.125, 0.875, 0.213], ["Ge", 0.375, 0.625, 0.213], ["Ge", 0.625, 0.375, 0.213], ["Ge", 0.875, 0.125, 0.213], ["Ge", 0.625, 0.875, 0.213], ["Ge", 0.875, 0.625, 0.213], ["Ge", 0.0, 0.25, 0.1704], ["Ge", 0.25, 0.0, 0.1704], ["Ge", 0.0, 0.75, 0.1704], ["Ge", 0.25, 0.5, 0.1704], ["Ge", 0.5, 0.25, 0.1704], ["Ge", 0.75, 0.0, 0.1704], ["Ge", 0.5, 0.75, 0.1704], ["Ge", 0.75, 0.5, 0.1704], ["Ge", 0.125, 0.125, 0.1278], ["Ge", 0.375, 0.375, 0.1278], ["Ge", 0.125, 0.625, 0.1278], ["Ge", 0.375, 0.875, 0.1278], ["Ge", 0.625, 0.125, 0.1278], ["Ge", 0.875, 0.375, 0.1278], ["Ge", 0.625, 0.625, 0.1278], ["Ge", 0.875, 0.875, 0.1278], ["Ge", 0.9962, 0.0048, 0.0876], ["Ge", 0.2451, 0.2538, 0.0831], ["Ge", 0.9991, 0.5015, 0.0825], ["Ge", 0.2528, 0.7506, 0.0839], ["Ge", 0.4995, 0.0003, 0.0823], ["Ge", 0.7503, 0.2509, 0.0824], ["Ge", 0.5041, 0.5018, 0.0828], ["Ge", 0.7484, 0.7547, 0.0846], ["Ge", 0.1195, 0.3779, 0.0373], ["Ge", 0.3726, 0.1294, 0.04], ["Ge", 0.1248, 0.8884, 0.0465], ["Ge", 0.3882, 0.6383, 0.0403], ["Ge", 0.6357, 0.3826, 0.0368], ["Ge", 0.8759, 0.1193, 0.0424], ["Ge", 0.6242, 0.8717, 0.0392], ["Ge", 0.8838, 0.6427, 0.041], ["Ge", 0.9996, 0.2316, 0.9954], ["Ge", 0.2137, 0.0305, 0.0002], ["Ge", 0.0034, 0.7849, 0.9987], ["Ge", 0.278, 0.4915, 0.0024], ["Ge", 0.4835, 0.2715, 0.9977], ["Ge", 0.7745, 0.9756, 0.9981], ["Ge", 0.5168, 0.7506, 0.9866], ["Ge", 0.7434, 0.5444, 0.9963], ["O", 0.2775, 0.8346, 0.7223], ["Ca", 0.9181, 0.8945, 0.9048], ["O", 0.2269, 0.6156, 0.6823], ["O", 0.4352, 0.3822, 0.7101], ["O", 0.1712, 0.328, 0.5742], ["O", 0.0426, 0.8578, 0.7518], ["Ca", 0.43, 0.6607, 0.8285], ["O", 0.8778, 0.0751, 0.5172], ["Ca", 0.6441, 0.5965, 0.7481], ["O", 0.0751, 0.5888, 0.7394], ["O", 0.2854, 0.5057, 0.6168], ["Al", 0.155, 0.0847, 0.8052], ["Al", 0.9049, 0.5737, 0.8432], ["Ca", 0.8912, 0.4246, 0.6894], ["O", 0.61, 0.15, 0.4425], ["Al", 0.8128, 0.1554, 0.9249], ["Al", 0.439, 0.1328, 0.8233], ["Al", 0.5139, 0.2659, 0.6008], ["Al", 0.2851, 0.909, 0.8482], ["Al", 0.8546, 0.3671, 0.5905], ["O", 0.467, 0.3312, 0.5544], ["O", 0.4591, 0.8004, 0.6652], ["Al", 0.067, 0.6471, 0.6914], ["O", 0.8803, 0.4418, 0.8761], ["O", 0.726, 0.764, 0.4773], ["O", 0.3625, 0.7355, 0.586], ["O", 0.2396, 0.302, 0.8995], ["Al", 0.9429, 0.5106, 0.9176], ["O", 0.167, 0.0728, 0.7523], ["Al", 0.6889, 0.7568, 0.8445], ["Al", 0.5131, 0.9398, 0.6446], ["O", 0.2549, 0.9619, 0.9543], ["Ca", 0.266, 0.6235, 0.7551], ["Ca", 0.8742, 0.8989, 0.7101], ["O", 0.5052, 0.2185, 0.9482], ["O", 0.1244, 0.9319, 0.8252], ["O", 0.127, 0.9692, 0.679], ["Al", 0.6131, 0.0318, 0.7198], ["O", 0.3713, 0.3737, 0.9858], ["O", 0.8193, 0.5438, 0.9485], ["O", 0.9563, 0.2901, 0.7409], ["O", 0.625, 0.5167, 0.6852], ["O", 0.7495, 0.6113, 0.8472], ["O", 0.5604, 0.178, 0.7106], ["O", 0.3979, 0.4946, 0.7925], ["O", 0.5577, 0.7332, 0.8773], ["Ca", 0.9224, 0.6565, 0.6176], ["O", 0.0365, 0.534, 0.6544], ["Ca", 0.7534, 0.2258, 0.7494], ["O", 0.3978, 0.0375, 0.5431], ["O", 0.2932, 0.0704, 0.8319], ["Al", 0.5987, 0.3559, 0.6989], ["O", 0.2837, 0.1768, 0.4728], ["O", 0.2507, 0.5459, 0.9548], ["O", 0.5593, 0.6024, 0.6098], ["O", 0.5546, 0.0343, 0.8137], ["Al", 0.9636, 0.3026, 0.7935], ["O", 0.4614, 0.97, 0.4637], ["O", 0.0946, 0.7695, 0.9556], ["O", 0.5094, 0.927, 0.7409], ["O", 0.7471, 0.0278, 0.7457], ["O", 0.9604, 0.456, 0.4701], ["O", 0.7603, 0.2547, 0.5729], ["Ca", 0.2635, 0.977, 0.4909], ["O", 0.3122, 0.507, 0.5429], ["O", 0.1164, 0.1363, 0.9762], ["O", 0.5608, 0.1205, 0.6057], ["O", 0.9272, 0.4124, 0.5467], ["Al", 0.0639, 0.7997, 0.7997], ["O", 0.9465, 0.465, 0.8029], ["Ca", 0.5068, 0.7763, 0.4818], ["Al", 0.5405, 0.0236, 0.5648], ["O", 0.3793, 0.8439, 0.8114], ["Ca", 0.7448, 0.1503, 0.6435], ["Al", 0.2397, 0.8109, 0.9388], ["O", 0.7937, 0.4941, 0.6153], ["O", 0.1633, 0.3254, 0.6634], ["O", 0.0764, 0.2156, 0.8179], ["O", 0.9089, 0.0415, 0.6624], ["O", 0.0051, 0.6297, 0.8825], ["O", 0.7794, 0.8712, 0.859], ["Al", 0.7629, 0.1656, 0.5298], ["Ca", 0.3584, 0.3735, 0.8484], ["O", 0.3876, 0.7556, 0.9463], ["O", 0.6399, 0.9771, 0.6712], ["O", 0.6101, 0.6172, 0.9766], ["Ca", 0.3759, 0.2018, 0.684], ["Al", 0.5636, 0.2692, 0.9021], ["O", 0.5584, 0.4155, 0.8839], ["O", 0.1061, 0.1181, 0.6174], ["O", 0.3988, 0.3638, 0.4452], ["Al", 0.8413, 0.4267, 0.5036], ["O", 0.5127, 0.5768, 0.4672], ["Ca", 0.0338, 0.2574, 0.8891], ["Al", 0.034, 0.7934, 0.5571], ["Al", 0.486, 0.8341, 0.9106], ["O", 0.3744, 0.0116, 0.6476], ["O", 0.9081, 0.0859, 0.8906], ["O", 0.9716, 0.7537, 0.6744], ["Al", 0.5194, 0.7378, 0.587], ["O", 0.6303, 0.088, 0.5282], ["Al", 0.094, 0.2716, 0.6168], ["Ca", 0.0522, 0.1695, 0.7007], ["Ca", 0.6448, 0.574, 0.9093], ["O", 0.9469, 0.3051, 0.6263], ["O", 0.2459, 0.5343, 0.8741], ["O", 0.7078, 0.222, 0.8928], ["O", 0.5522, 0.8906, 0.5943], ["Al", 0.7516, 0.6897, 0.5247], ["O", 0.741, 0.0525, 0.9547], ["O", 0.6092, 0.7703, 0.7994], ["O", 0.2168, 0.7926, 0.8856], ["Al", 0.9463, 0.5824, 0.7666], ["Ca", 0.7253, 0.3794, 0.8416], ["Al", 0.1605, 0.9325, 0.7288], ["Al", 0.5177, 0.8965, 0.7938], ["Al", 0.1568, 0.6572, 0.8656], ["Ca", 0.2903, 0.0966, 0.595], ["O", 0.7443, 0.302, 0.6881], ["Al", 0.1823, 0.4799, 0.6561], ["O", 0.4157, 0.2543, 0.7918], ["O", 0.8882, 0.8757, 0.9759], ["O", 0.5831, 0.3577, 0.6345], ["O", 0.8329, 0.5755, 0.7333], ["O", 0.4644, 0.2008, 0.8695], ["O", 0.7402, 0.5371, 0.5135], ["O", 0.0608, 0.4267, 0.9299], ["O", 0.3033, 0.7858, 0.4695], ["Ca", 0.759, 0.0638, 0.8376], ["Ca", 0.3366, 0.1254, 0.9148], ["O", 0.9101, 0.2504, 0.952], ["Ca", 0.4708, 0.1859, 0.5004], ["O", 0.8824, 0.7335, 0.5514], ["Ca", 0.1063, 0.4731, 0.5274], ["Ca", 0.4364, 0.5829, 0.6714], ["O", 0.12, 0.6591, 0.5652], ["O", 0.0716, 0.0469, 0.4589], ["Ca", 0.5347, 0.5108, 0.5314], ["Al", 0.3187, 0.3825, 0.5803], ["O", 0.5858, 0.8468, 0.9504], ["Al", 0.6503, 0.4982, 0.6338], ["O", 0.7657, 0.2881, 0.4866], ["O", 0.1313, 0.6122, 0.4492], ["O", 0.598, 0.7147, 0.5406], ["O", 0.6172, 0.3895, 0.7579], ["Ca", 0.2594, 0.8368, 0.6493], ["Al", 0.4299, 0.8123, 0.7175], ["Al", 0.0332, 0.9905, 0.6365], ["O", 0.3957, 0.9381, 0.8875], ["O", 0.9427, 0.6942, 0.8055], ["O", 0.1743, 0.6951, 0.8143], ["O", 0.0523, 0.8704, 0.6031], ["Al", 0.9725, 0.9821, 0.4949], ["O", 0.9022, 0.902, 0.4476], ["O", 0.0712, 0.8894, 0.5185], ["Al", 0.2684, 0.619, 0.5768], ["Al", 0.2086, 0.4459, 0.9175], ["Al", 0.4609, 0.3777, 0.7639], ["O", 0.4557, 0.6708, 0.7344], ["O", 0.8294, 0.2414, 0.8113], ["O", 0.3646, 0.2686, 0.6172]]}, "structure_after_r2scan": {"lattice_angstrom": [[11.361, 0.0, 0.0], [0.0, 11.361, 0.0], [0.0, 0.0, 33.341]], "sites_fractional": [["Ge", 0.9938, 0.9863, 0.4171], ["Ge", 0.2827, 0.2534, 0.4279], ["Ge", 0.0129, 0.5117, 0.4267], ["Ge", 0.2258, 0.7128, 0.4296], ["Ge", 0.5154, 0.0185, 0.4194], ["Ge", 0.724, 0.2328, 0.4324], ["Ge", 0.4702, 0.4838, 0.4249], ["Ge", 0.7799, 0.7821, 0.4314], ["Ge", 0.1283, 0.3676, 0.3882], ["Ge", 0.3787, 0.1283, 0.3782], ["Ge", 0.131, 0.8611, 0.3827], ["Ge", 0.3625, 0.6168, 0.382], ["Ge", 0.6276, 0.382, 0.3878], ["Ge", 0.8676, 0.1295, 0.3853], ["Ge", 0.635, 0.8744, 0.3845], ["Ge", 0.8771, 0.6313, 0.387], ["Ge", 0.9998, 0.2509, 0.3427], ["Ge", 0.2496, 0.9974, 0.3403], ["Ge", 0.9991, 0.748, 0.3401], ["Ge", 0.2423, 0.4923, 0.3401], ["Ge", 0.5077, 0.2566, 0.3403], ["Ge", 0.7507, 0.0014, 0.3403], ["Ge", 0.4988, 0.7477, 0.3428], ["Ge", 0.7519, 0.5034, 0.343], ["Ge", 0.125, 0.125, 0.2982], ["Ge", 0.375, 0.375, 0.2982], ["Ge", 0.125, 0.625, 0.2982], ["Ge", 0.375, 0.875, 0.2982], ["Ge", 0.625, 0.125, 0.2982], ["Ge", 0.875, 0.375, 0.2982], ["Ge", 0.625, 0.625, 0.2982], ["Ge", 0.875, 0.875, 0.2982], ["Ge", 0.0, 0.0, 0.2556], ["Ge", 0.25, 0.25, 0.2556], ["Ge", 0.0, 0.5, 0.2556], ["Ge", 0.25, 0.75, 0.2556], ["Ge", 0.5, 0.0, 0.2556], ["Ge", 0.75, 0.25, 0.2556], ["Ge", 0.5, 0.5, 0.2556], ["Ge", 0.75, 0.75, 0.2556], ["Ge", 0.125, 0.375, 0.213], ["Ge", 0.375, 0.125, 0.213], ["Ge", 0.125, 0.875, 0.213], ["Ge", 0.375, 0.625, 0.213], ["Ge", 0.625, 0.375, 0.213], ["Ge", 0.875, 0.125, 0.213], ["Ge", 0.625, 0.875, 0.213], ["Ge", 0.875, 0.625, 0.213], ["Ge", 0.0, 0.25, 0.1704], ["Ge", 0.25, 0.0, 0.1704], ["Ge", 0.0, 0.75, 0.1704], ["Ge", 0.25, 0.5, 0.1704], ["Ge", 0.5, 0.25, 0.1704], ["Ge", 0.75, 0.0, 0.1704], ["Ge", 0.5, 0.75, 0.1704], ["Ge", 0.75, 0.5, 0.1704], ["Ge", 0.125, 0.125, 0.1278], ["Ge", 0.375, 0.375, 0.1278], ["Ge", 0.125, 0.625, 0.1278], ["Ge", 0.375, 0.875, 0.1278], ["Ge", 0.625, 0.125, 0.1278], ["Ge", 0.875, 0.375, 0.1278], ["Ge", 0.625, 0.625, 0.1278], ["Ge", 0.875, 0.875, 0.1278], ["Ge", 0.9978, 0.0024, 0.0889], ["Ge", 0.2456, 0.25, 0.0835], ["Ge", 0.9987, 0.499, 0.0835], ["Ge", 0.2543, 0.7481, 0.0846], ["Ge", 0.5003, 0.9976, 0.0831], ["Ge", 0.7497, 0.2501, 0.0836], ["Ge", 0.5032, 0.5007, 0.0826], ["Ge", 0.7483, 0.7536, 0.0856], ["Ge", 0.1141, 0.3694, 0.0387], ["Ge", 0.3715, 0.1228, 0.0403], ["Ge", 0.122, 0.8811, 0.0479], ["Ge", 0.3801, 0.6301, 0.0392], ["Ge", 0.6328, 0.3769, 0.0371], ["Ge", 0.8717, 0.1126, 0.0449], ["Ge", 0.6182, 0.863, 0.0401], ["Ge", 0.8798, 0.6376, 0.0424], ["Ge", 0.996, 0.2186, 0.9981], ["Ge", 0.212, 0.0196, 0.002], ["Ge", 0.9964, 0.7807, 0.0007], ["Ge", 0.2675, 0.4807, 0.0034], ["Ge", 0.4797, 0.2658, 0.9987], ["Ge", 0.7692, 0.9689, 0.002], ["Ge", 0.5089, 0.7381, 0.9874], ["Ge", 0.7375, 0.5405, 0.9986], ["O", 0.2557, 0.8107, 0.7209], ["Ca", 0.91, 0.8697, 0.9049], ["O", 0.2102, 0.5803, 0.684], ["O", 0.4246, 0.3591, 0.7117], ["O", 0.1532, 0.3003, 0.5736], ["O", 0.0234, 0.8388, 0.7521], ["Ca", 0.4228, 0.6481, 0.8255], ["O", 0.8634, 0.0545, 0.5195], ["Ca", 0.627, 0.5669, 0.748], ["O", 0.0584, 0.5642, 0.7416], ["O", 0.2646, 0.4796, 0.6161], ["Al", 0.1399, 0.0633, 0.8048], ["Al", 0.8803, 0.5619, 0.8436], ["Ca", 0.8617, 0.4015, 0.6892], ["O", 0.6008, 0.1395, 0.4423], ["Al", 0.8056, 0.1391, 0.9284], ["Al", 0.4217, 0.1159, 0.8242], ["Al", 0.4949, 0.2418, 0.599], ["Al", 0.2685, 0.8905, 0.8484], ["Al", 0.8369, 0.3421, 0.5898], ["O", 0.4495, 0.3106, 0.5534], ["O", 0.4349, 0.779, 0.6638], ["Al", 0.0507, 0.6156, 0.6927], ["O", 0.8299, 0.4495, 0.8799], ["O", 0.7146, 0.7482, 0.4774], ["O", 0.3432, 0.7075, 0.5853], ["O", 0.2364, 0.2813, 0.9023], ["Al", 0.9274, 0.4931, 0.9168], ["O", 0.1512, 0.0515, 0.7518], ["Al", 0.6696, 0.7466, 0.8437], ["Al", 0.4864, 0.9176, 0.6417], ["O", 0.248, 0.9483, 0.9564], ["Ca", 0.251, 0.5957, 0.7555], ["Ca", 0.8572, 0.8732, 0.7091], ["O", 0.4975, 0.2119, 0.9493], ["O", 0.1094, 0.9113, 0.8251], ["O", 0.1046, 0.9491, 0.6788], ["Al", 0.5904, 0.0108, 0.7155], ["O", 0.3738, 0.3746, 0.9885], ["O", 0.8207, 0.5328, 0.9534], ["O", 0.9347, 0.2676, 0.7421], ["O", 0.6099, 0.4857, 0.6848], ["O", 0.7263, 0.6022, 0.8408], ["O", 0.5332, 0.1563, 0.7066], ["O", 0.3835, 0.4767, 0.793], ["O", 0.5451, 0.7145, 0.8783], ["Ca", 0.9106, 0.6297, 0.6175], ["O", 0.018, 0.5024, 0.6562], ["Ca", 0.7303, 0.2019, 0.7503], ["O", 0.3805, 0.0189, 0.5405], ["O", 0.276, 0.0531, 0.8335], ["Al", 0.5738, 0.3184, 0.6909], ["O", 0.2717, 0.1695, 0.4711], ["O", 0.2211, 0.5224, 0.9563], ["O", 0.5417, 0.5816, 0.6104], ["O", 0.5377, 0.0198, 0.813], ["Al", 0.9435, 0.2779, 0.7948], ["O", 0.4479, 0.9624, 0.4618], ["O", 0.084, 0.7607, 0.9575], ["O", 0.4854, 0.9107, 0.7388], ["O", 0.7254, 0.0067, 0.7401], ["O", 0.9481, 0.4475, 0.4701], ["O", 0.7399, 0.2325, 0.5724], ["Ca", 0.2485, 0.9661, 0.4883], ["O", 0.2913, 0.4816, 0.5421], ["O", 0.1151, 0.127, 0.9795], ["O", 0.5403, 0.0969, 0.6035], ["O", 0.9102, 0.3894, 0.5464], ["Al", 0.0503, 0.778, 0.7991], ["O", 0.9241, 0.4415, 0.8064], ["Ca", 0.496, 0.768, 0.481], ["Al", 0.5221, 0.0018, 0.5624], ["O", 0.3623, 0.8304, 0.8109], ["Ca", 0.7281, 0.1188, 0.6408], ["Al", 0.229, 0.7984, 0.9387], ["O", 0.7766, 0.4675, 0.6158], ["O", 0.1471, 0.2944, 0.6626], ["O", 0.0575, 0.1911, 0.8188], ["O", 0.8873, 0.0117, 0.6601], ["O", 0.9892, 0.6118, 0.8824], ["O", 0.7628, 0.8549, 0.8618], ["Al", 0.7467, 0.1449, 0.5289], ["Ca", 0.3547, 0.3602, 0.8505], ["O", 0.3728, 0.7359, 0.9474], ["O", 0.6138, 0.9542, 0.6675], ["O", 0.6091, 0.6109, 0.976], ["Ca", 0.3436, 0.1783, 0.6827], ["Al", 0.558, 0.2527, 0.9021], ["O", 0.5492, 0.3967, 0.8828], ["O", 0.0858, 0.0908, 0.6149], ["O", 0.3942, 0.357, 0.4458], ["Al", 0.828, 0.4096, 0.5027], ["O", 0.499, 0.5705, 0.4665], ["Ca", 0.038, 0.2183, 0.8913], ["Al", 0.0153, 0.7679, 0.5568], ["Al", 0.4707, 0.8128, 0.9112], ["O", 0.3483, 0.9895, 0.6451], ["O", 0.8996, 0.062, 0.8956], ["O", 0.9574, 0.7232, 0.6754], ["Al", 0.4993, 0.7138, 0.5857], ["O", 0.6152, 0.0651, 0.5266], ["Al", 0.0741, 0.2438, 0.6156], ["Ca", 0.0268, 0.147, 0.7004], ["Ca", 0.6507, 0.5494, 0.9063], ["O", 0.9279, 0.2783, 0.6258], ["O", 0.2324, 0.5161, 0.8749], ["O", 0.7007, 0.2002, 0.8955], ["O", 0.5274, 0.868, 0.5918], ["Al", 0.7343, 0.6681, 0.5241], ["O", 0.726, 0.0504, 0.9611], ["O", 0.5894, 0.7622, 0.7992], ["O", 0.1982, 0.7756, 0.8863], ["Al", 0.9292, 0.556, 0.7682], ["Ca", 0.7022, 0.3685, 0.8341], ["Al", 0.1411, 0.9112, 0.7282], ["Al", 0.4979, 0.8853, 0.7918], ["Al", 0.1428, 0.6382, 0.8656], ["Ca", 0.2693, 0.0759, 0.5918], ["O", 0.7232, 0.2694, 0.6876], ["Al", 0.1643, 0.45, 0.6559], ["O", 0.3956, 0.237, 0.7936], ["O", 0.881, 0.8712, 0.9785], ["O", 0.5622, 0.3337, 0.6337], ["O", 0.8151, 0.547, 0.7352], ["O", 0.4583, 0.1796, 0.8706], ["O", 0.7227, 0.5158, 0.5127], ["O", 0.0424, 0.3989, 0.9215], ["O", 0.2939, 0.775, 0.4706], ["Ca", 0.7394, 0.0506, 0.8441], ["Ca", 0.3357, 0.1061, 0.9167], ["O", 0.9067, 0.2322, 0.9548], ["Ca", 0.4577, 0.1669, 0.4983], ["O", 0.8636, 0.7098, 0.5519], ["Ca", 0.0902, 0.4441, 0.5263], ["Ca", 0.419, 0.5613, 0.6715], ["O", 0.0986, 0.6317, 0.5658], ["O", 0.0581, 0.0334, 0.4624], ["Ca", 0.5127, 0.4918, 0.528], ["Al", 0.3001, 0.3582, 0.5792], ["O", 0.5669, 0.8397, 0.9516], ["Al", 0.6321, 0.4756, 0.6328], ["O", 0.7571, 0.2694, 0.4857], ["O", 0.1209, 0.607, 0.4495], ["O", 0.5807, 0.692, 0.54], ["O", 0.6051, 0.3696, 0.7696], ["Ca", 0.2349, 0.815, 0.6478], ["Al", 0.4086, 0.7918, 0.7162], ["Al", 0.0138, 0.9651, 0.6351], ["O", 0.3779, 0.9162, 0.8887], ["O", 0.9299, 0.6726, 0.8057], ["O", 0.1617, 0.6761, 0.8145], ["O", 0.0371, 0.8415, 0.6035], ["Al", 0.9571, 0.9624, 0.4962], ["O", 0.8896, 0.8922, 0.4479], ["O", 0.0526, 0.8653, 0.5188], ["Al", 0.2478, 0.5928, 0.5762], ["Al", 0.1926, 0.4251, 0.9166], ["Al", 0.4492, 0.3571, 0.7657], ["O", 0.4397, 0.652, 0.7342], ["O", 0.8099, 0.217, 0.8126], ["O", 0.3469, 0.2453, 0.6162]]}, "definitions": "The barrier for holes is the channel's valence edge less the insulator's, and that for electrons is the insulator's conduction edge less the channel's. By our own rule, the glass's valence edge passes over one filled level for every 20 anions, which in oxides usually puts it 0.2 to 0.7 eV under the highest, and with nitrogen can put it further. Its conduction edge passes over up to as many empty levels that are spread over fewer than ten atoms.", "run_times": ["r²SCAN and HSE06 on the channel's crystal in our DFT code (8 atoms): 44 s on 16 vCPUs (Intel Xeon).", "melt, quench and vibrations of the glass with PET-MAD, 6 runs (115 atoms): 2,714 to 8,484 s each on 4 vCPUs (AMD EPYC).", "r²SCAN relaxation of the glass in our DFT code, 6 runs (115 atoms): 103 to 380 s each on 16 vCPUs (AMD EPYC, Intel Xeon).", "levels of the glass in our DFT code, once with HSE06 and twice with dielectric-dependent PBE0, 6 runs (115 atoms): 197 to 491 s each on 16 vCPUs (AMD EPYC, Intel Xeon).", "melt and quench of the insulator on the channel with PET-MAD, 10 runs (249 atoms): 750 to 1,465 s each on 16 vCPUs (AMD EPYC, Intel Xeon).", "r²SCAN relaxation of the stack in our DFT code, 10 runs (249 atoms): 299 to 628 s each on 16 vCPUs (AMD EPYC, Intel Xeon)."]}